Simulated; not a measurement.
{"formula": "Pb3O2I2", "space_group": "Pnma", "property": "electronic permittivity and Born charges", "method": {"name": "HSE06 perturbation theory, with the ions held, on the structure from r²SCAN+rVV10", "program": "dft", "known_error": "In our tests of HSE06 on 19 crystals without moments, the electronic permittivity was typically 2% from the measured one, and at worst 35% too low."}, "notes": ["The indices and the reflectance, at normal incidence, hold well below the gap and above the vibrations, and the polarisability is by Clausius and Mossotti's relation. A single permittivity is a mean over directions, and the single index and the reflectance follow from the mean electronic permittivity. The principal indices are listed lowest first, and the birefringence is their spread.", "Tensors have x along a and y in the plane of a and b, and a Born tensor is that of the atom at its site's listed position, with a row for each direction of the field. An element's sites are numbered in the structure's order.", "The structure's stability wasn't tested in HSE06.", "The values leave out spin–orbit coupling.", "The remaining notes are on the crystal's structure and ground state.", "The gap in r²SCAN+rVV10 is typically 20 to 30% too narrow, by our tests.", "With spin–orbit coupling a gap in r²SCAN+rVV10 is usually too narrow, so it needn't be nearer the real one than the gap without."], "caution": "Some of these results are doubtful; see the notes after them.", "values": {"electronic_permittivity": 5.64, "refractive_index": 2.37, "principal_refractive_indices": [2.359, 2.375, 2.389], "birefringence": 0.03, "reflectance_below_the_gap": 0.166, "electronic_polarisability_Å3_per_formula_unit": 28.9, "electronic_permittivity_tensor": [[5.64, 0, 0], [0, 5.71, 0], [0, 0, 5.56]], "born_charges_e": [{"site": "Pb1", "mean": 3.22, "tensor": [[3.05, 0, -0.4], [0, 3.74, 0], [-0.15, 0, 2.88]]}, {"site": "Pb2", "mean": 3.06, "tensor": [[2.31, 0, 0.15], [0, 3.58, 0], [-0.14, 0, 3.29]]}, {"site": "Pb3", "mean": 3.41, "tensor": [[3.7, 0, 0.18], [0, 3.51, 0], [-0.06, 0, 3.02]]}, {"site": "O", "mean": -3.0, "tensor": [[-2.6, -0.29, -0.21], [-0.13, -3.75, -0.6], [-0.13, -0.22, -2.66]]}, {"site": "I1", "mean": -1.9, "tensor": [[-2.04, 0, -1.02], [0, -1.8, 0], [-0.88, 0, -1.84]]}, {"site": "I2", "mean": -1.79, "tensor": [[-1.81, 0, -0.38], [0, -1.52, 0], [-0.17, 0, -2.04]]}]}, "structure": {"cell": {"a": 17.883, "b": 5.954, "c": 7.481}, "sites": [["Pb", "4c", 0.0279, 0.25, 0.1505], ["Pb", "4c", 0.108, 0.25, 0.7095], ["Pb", "4c", 0.3396, 0.25, 0.5253], ["O", "8d", 0.0742, 0.5001, 0.9171], ["I", "4c", 0.2406, 0.25, 0.169], ["I", "4c", 0.4353, 0.25, 0.9078]], "relaxed_in": "r²SCAN+rVV10", "starting_structure": "a measured one from the Crystallography Open Database"}, "ground_state": {"method": "r²SCAN+rVV10", "program": "dft", "energy_above_hull_meV_per_atom": 0, "magnetic_order": "none"}, "notes_on_the_results": {"notes": ["Those differ slightly, which adds to the error of any difference between the runs, and can by itself fail a check.", "The field's k-mesh was a little too coarse. So HSE06's response is corrected by two thirds of the change that r²SCAN shows from that mesh to a converged one, since HSE06's electronic permittivity changed by about that share in our tests. Uncorrected, the mean electronic permittivity is 5.58.", "The remaining notes are on the crystal's structure and ground state.", "The ground state's band edges weren't searched for again with spin–orbit coupling, so its gap with that may be too wide."]}, "run_times": {"this_property": ["HSE06 single point (28 atoms, 9 k-points): 52 s on 16 vCPUs (Intel Xeon).", "HSE06 DFPT permittivity and Born charges with their ground state (28 atoms, 9 k-points): 29 min on 32 vCPUs (Intel Xeon).", "r²SCAN DFPT permittivity and Born charges with their ground state (28 atoms, 9 k-points): 5.5 min on 16 vCPUs (Intel Xeon).", "r²SCAN DFPT permittivity and Born charges with their ground state (28 atoms, 24 k-points, further k-points of its own for the field's response): 66 s on 16 vCPUs (Intel Xeon).", "Together these used 17 vCPU-hours."]}}